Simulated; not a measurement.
{"formula": "Sr3W2O9", "space_group": "R-3c", "property": "Seebeck coefficient against doping and temperature", "of": {"carriers": "holes"}, "method": {"name": "Boltzmann equation at a constant relaxation time, on HSE06's bands with spin–orbit coupling, as our own script fitted them to its levels and r²SCAN's", "program": "The DFT code and BoltzTraP2 26.3.1", "known_error": "In our only tests with gaps over 1 eV in r²SCAN, on three oxides and TiCoSb, whose gaps reach 2.2 eV, it fell short of all 14 measured coefficients, typically by a third."}, "notes": ["BoltzTraP2 interpolated the bands from 66 k-points that symmetry leaves distinct, and misses further points near the edges by about 2 meV.", "Each mass is that of one parabolic band with as many holes and the same conductivity or Seebeck coefficient.", "The values without an axis are for grains of all orientations side by side.", "While one sign of carrier conducts, the coefficient depends on how the relaxation time changes with energy, and not on its length. The second set of values has scattering in proportion to the density of states, which in doped crystals missed measurements by more, nearly always falling short, and sometimes had the wrong sign.", "The highest power factor is sought among the dopings of 10¹⁷ to 10²¹ per cm³ that give the coefficient the carriers' own sign, and leave the Fermi level within 0.5 eV of the gap.", "Doping only moves the Fermi level in the static crystal's bands, which is crude at 10²¹ per cm³. Phonon drag and polarons are left out, and whether the crystal can be so doped or so heated isn't calculated.", "The remaining notes are on the crystal's structure and ground state.", "In a wide-gap oxide of Ti, V, Nb, Ta, Mo or W, the gap in r²SCAN is typically 0 to 15% below the measured edge of absorption, by our tests."], "structure": {"cell": {"a": 9.769, "c": 13.559}, "sites": [["Sr", "18e", 0.3253, 0, 0.25], ["W", "12c", 0, 0, 0.1424], ["O", "18e", 0.8493, 0, 0.25], ["O", "36f", 0.005, 0.1706, 0.4132]], "relaxed_in": "r²SCAN", "starting_structure": "a calculated one from the Materials Project"}, "values": {"net_doping_per_cm3": [1e+18, 1e+19, 1e+20, 1e+21], "seebeck_coefficient_microvolt_per_K": {"300 K": [620, 422, 232, 68], "600 K": [702, 504, 307, 120], "900 K": [753, 554, 357, 165]}, "seebeck_coefficient_with_scattering_by_density_of_states_microvolt_per_K": {"300 K": [560, 363, 180, 30], "600 K": [650, 452, 256, 69], "900 K": [703, 504, 307, 112]}, "seebeck_coefficient_by_axis_microvolt_per_K": {"a": {"300 K": [614, 416, 224, 61], "600 K": [693, 495, 298, 112], "900 K": [744, 546, 348, 156]}, "c": {"300 K": [631, 434, 245, 79], "600 K": [716, 518, 321, 131], "900 K": [765, 567, 369, 176]}}, "conductivity_over_relaxation_time_1e18_per_ohm_m_s": {"300 K": [0.01, 0.1, 1.0, 9.1], "600 K": [0.0081, 0.081, 0.79, 6.4], "900 K": [0.0052, 0.052, 0.51, 4.2]}, "conductivity_over_relaxation_time_by_axis_1e18_per_ohm_m_s": {"a": {"300 K": [0.01, 0.1, 0.99, 8.1], "600 K": [0.0075, 0.075, 0.73, 5.6], "900 K": [0.0046, 0.046, 0.45, 3.6]}, "c": {"300 K": [0.01, 0.1, 1.0, 11], "600 K": [0.0092, 0.092, 0.91, 7.9], "900 K": [0.0063, 0.063, 0.62, 5.3]}}, "fermi_level_below_the_valence_band_top_eV": {"300 K": [-0.12, -0.06, 0.01, 0.12], "600 K": [-0.3, -0.19, -0.06, 0.09], "900 K": [-0.53, -0.35, -0.17, 0.03]}, "conductivity_mass_in_electron_masses": {"300 K": [2.8, 2.8, 2.8, 3.1], "600 K": [3.5, 3.5, 3.6, 4.4], "900 K": [5.4, 5.4, 5.5, 6.7]}, "seebeck_mass_in_electron_masses": {"300 K": [2.7, 2.7, 2.7, 2.3], "600 K": [2.5, 2.5, 2.5, 2.2], "900 K": [2.5, 2.5, 2.5, 2.3]}, "highest_power_factor_over_relaxation_time_1e10_W_per_m_K2_s": {"300 K": 6.7, "600 K": 11, "900 K": 12}, "doping_at_that_power_factor_per_cm3": {"300 K": 3e+20, "600 K": 5e+20, "900 K": 7e+20}, "seebeck_coefficient_at_that_power_factor_microvolt_per_K": {"300 K": 144, "600 K": 180, "900 K": 189}, "gap_of_these_bands_eV": 4.9}, "ground_state": {"method": "r²SCAN", "program": "dft", "energy_above_hull_meV_per_atom": 70, "magnetic_order": "none"}, "notes_on_the_results": {"notes": ["The bands are r²SCAN's, corrected by a fit to HSE06's own levels at 36 k-points. Near the edges the fit misses a point that is left out of it by about 4 meV, on average.", "The bands have a gap of 4.90 eV, against a gap of 3.80 eV in r²SCAN with spin–orbit coupling.", "Within 0.3 eV of their top, the valence bands have maxima at Γ (one valley) and at Γ (one valley, 0.25 eV lower)."]}, "run_times": {"this_property": ["r²SCAN+SOC single point with band energies, 4 runs (28 atoms, 32 k-points): from 12 s (bands at 6 k-points) to 2.9 min (bands at 60 k-points) on 16 vCPUs, summing to 4.2 min.", "Gaussian-process model of a hybrid's correction to the bands, 3 runs: 1 s each on 4 vCPUs (AMD EPYC), summing to 3 s.", "HSE06+SOC single point with band energies, 5 runs (28 atoms, 3×3×3 k-mesh, bands at 6 k-points, light settings): 8.4 to 11 min each on 16 vCPUs (Intel Xeon), summing to 49 min.", "BoltzTraP2, band interpolation and Boltzmann transport (28 atoms, 26 bands, 66 irreducible k-points): 4 s on 4 vCPUs (AMD EPYC).", "BoltzTraP2, band interpolation and search for valleys (28 atoms, 26 bands, 66 irreducible k-points): 2 s on 4 vCPUs (AMD EPYC).", "Together these used 14 vCPU-hours."]}}